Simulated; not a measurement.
{"formula": "BaMoO4", "space_group": "C2/m", "property": "Bader charges", "method": {"name": "r²SCAN, with Bader's analysis of the density", "program": "our DFT code", "known_error": "In our tests on over 100 crystals, our DFT code's and VASP's mean charges of an element differed by 0.01 e in the median, and by about 0.3 e at most, in perchlorates, where our DFT code's match a calculation with all the electrons."}, "notes": ["A Bader charge is not an oxidation state: in a salt it's usually smaller, and in an alloy it also counts how the atoms share the space.", "Our own script averages the atoms' charges, and gives any maximum of the density on a bond between two like atoms of a non-metal or metalloid to those atoms.", "The remaining notes are on the crystal's structure and ground state.", "In a wide-gap oxide of Ti, V, Nb, Ta, Mo or W, the gap in r²SCAN is typically 0 to 15% below the measured edge of absorption, by our tests."], "caution": "The crystal's structure or ground state is in some doubt; see the notes after the results.", "structure": {"cell": {"a": 10.31, "b": 11.833, "c": 7.429, "beta": 83.18}, "sites": [["Ba", "4g", 0, 0.1971, 0], ["Ba", "4i", 0.3182, 0, 0.3434], ["Mo", "4h", 0, 0.207, 0.5], ["Mo", "4i", 0.2991, 0, 0.8743], ["O", "4i", 0.1309, 0, -0.1541], ["O", "4i", 0.4007, 0, 0.6667], ["O", "8j", 0.1023, 0.1259, 0.3418], ["O", "8j", 0.0912, 0.2875, 0.6417], ["O", "8j", 0.1686, 0.3797, -0.0029]], "relaxed_in": "r²SCAN", "starting_structure": "a guess, made by putting other elements into another crystal's structure, and relaxing or resizing it with learned potentials"}, "values": {"mean_charges_e": {"Ba": 1.69, "Mo": 2.67, "O": -1.09}, "mean_basin_volumes_Å3": {"Ba": 25.1, "Mo": 11.6, "O": 18.8}}, "ground_state": {"method": "r²SCAN", "program": "our DFT code", "energy_above_hull_meV_per_atom": 65, "magnetic_order": "none"}, "notes_on_the_results": {"notes": ["The remaining notes are on the crystal's structure and ground state.", "The crystal's relaxation moved far from the starting structure.", "The crystal lies 65 meV per atom above another structure of this formula, a measured one (COD 2300459) in space group I4_1/a."]}, "run_times": {"this_property": ["Our DFT code, r²SCAN single point with Bader charges (24 atoms, 96 k-points): 16 s on 16 vCPUs (AMD EPYC)."]}}